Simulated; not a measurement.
{"formula": "Hf4TaRu5", "space_group": "P4/mmm", "property": "Mössbauer parameters", "of": {"nucleus": "99Ru"}, "method": {"name": "r²SCAN", "program": "dft", "known_error": "In our tests its isomer shifts missed 11 measured ones by 0.06 mm/s on average, of a range of 1.9."}, "notes": ["The parameters are for atoms at rest. Velocities are for the γ ray of 89.4 keV. The coupling is eQVzz, for the excited level's tabulated quadrupole moment Q of +231 mb (Stone, IAEA, INDC(NDS)-0833, 2021). A site's number counts its element's sites in the structure's order.", "The isomer shift is against Ru metal, from the density at the nucleus by a straight line that is fitted to the measured shifts of 11 sites. Four of those are complex ions, which we calculated in salts of our own choice. We haven't compared this nucleus's calculated couplings with measured ones.", "Spin–orbit coupling is left out, which can move the gradients at and beside Hf and Ta. In our tests it moved some heavy elements' by next to nothing, and Bi's in Bi₂Se₃ by over half."], "values": {"sites": {"Ru1": {"isomer_shift_mm_per_s": -0.09, "quadrupole_coupling_mm_per_s": 0.1, "Vzz_1e21_V_per_m2": 1.29, "asymmetry": 0, "Vzz_axis": "along c"}, "Ru2": {"isomer_shift_mm_per_s": -0.08, "quadrupole_coupling_mm_per_s": -0.19, "Vzz_1e21_V_per_m2": -2.47, "asymmetry": 0, "Vzz_axis": "along c (towards a neighbouring Ru)"}, "Ru3": {"isomer_shift_mm_per_s": -0.09, "quadrupole_coupling_mm_per_s": 0.13, "Vzz_1e21_V_per_m2": 1.66, "asymmetry": 0, "Vzz_axis": "along c"}}, "mean_isomer_shift_mm_per_s": -0.09}, "structure": {"cell": {"a": 3.214, "c": 16.064}, "sites": [["Hf", "2g", 0, 0, 0.1986], ["Hf", "2g", 0, 0, 0.3994], ["Ta", "1a", 0, 0, 0], ["Ru", "1d", 0.5, 0.5, 0.5], ["Ru", "2h", 0.5, 0.5, 0.0956], ["Ru", "2h", 0.5, 0.5, 0.2979]], "relaxed_in": "r²SCAN", "starting_structure": "a calculated one from the Alexandria database"}, "ground_state": {"method": "r²SCAN", "program": "dft", "energy_above_hull_meV_per_atom": 17, "magnetic_order": "none"}, "notes_on_the_results": {"notes": ["At Ru1, a coarser mesh of k-points changes the quadrupole coupling by 0.01 mm/s.", "At Ru3, a coarser mesh of k-points changes the quadrupole coupling by 0.01 mm/s.", "By Löwdin's projections, Ru1's d orbitals hold 7.42 electrons, and dxy + dx²−y² − (dxz + dyz)/2 − dz² is 0.00, with z along the axis of Vzz; Ru2's d orbitals hold 7.38 electrons, and dxy + dx²−y² − (dxz + dyz)/2 − dz² is 0.00, with z along the axis of Vzz; Ru3's d orbitals hold 7.42 electrons, and dxy + dx²−y² − (dxz + dyz)/2 − dz² is 0.00, with z along the axis of Vzz. These counts move charge from anions to cations, so they compare only between sites with like neighbours, and to about 0.03 electron. A positive imbalance makes Vzz more positive, but uneven p orbitals, which aren't counted, often outweigh it."]}, "run_times": {"this_property": ["r²SCAN single point with electric field gradients, 2 runs (10 atoms): 12 s (1,176 k-points) and 24 s (2,400 k-points) on 16 vCPUs (AMD EPYC).", "r²SCAN single point (10 atoms, 512 k-points): 36 s on 4 vCPUs (AMD EPYC).", "Together these used 12 vCPU-minutes."]}}